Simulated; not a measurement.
{"case": "Sb in place of Si at the interface of MoSi₂(001) on Si(110)", "method": "The results below are calculated by density functional theory, and not measured. Each follows the name of its functional. The learned potential PET-MAD relaxed 200 starting structures. From its lowest and displacements of the best, r²SCAN in our DFT code (PAW, 500 eV, Gaussian smearing of 0.1 eV) relaxed 17 to 0.02 eV/Å on a shifted 3×3 k-mesh, and gave the listed sites' values on 6×5. The slab has a dipole correction. Its two ends are held, at the distance that PET-MAD's relaxation or else the clean cell gave, unless r²SCAN's stress across it was over 0.3 GPa and so reset that. HSE06, also in our DFT code, ran on the whole cell at r²SCAN's structures. Its value is its difference from r²SCAN on 4×3, added to r²SCAN's. Taking that on 3×3 instead moves the energies and shifts that are given by up to 0.04 eV. For 4 of HSE06's sites our DFT code warned that a state with a gap or unpaired electrons might lie lower, which wasn't pursued. Band edges are the bulk crystal's in the same functional, placed in the cell by the potential at its atoms. For the lower density, only each region's lowest site, and any undistorted rival of a distorted one, were relaxed again by r²SCAN in a wider cell, with spin where they had it and values on 3×3. The meshes leave a change of under about 0.03 eV between the densities unresolved. A site has spin only where a moment is given. Nothing has spin–orbit coupling.", "check_against_measurements": "This method failed its check against measurements: r²SCAN missed 14 segregation and partition energies at silicides and germanides by 0.46 eV (root mean square), against 0.28 eV for guessing zero, though nearly all of those rest on one study each and about half weren't at equilibrium. Its shifts at the lowest site missed 22 measured changes in the effective barrier, mostly at unknown densities of dopant, by 0.26 eV, against 0.29 eV for guessing no change, and had the right sign for only 11 of the 15 that were 0.1 eV or more. No measurement tested the segregation energy from the semiconductor's interior, which site is lowest, the barriers themselves, or any value in HSE06 or at the lower density.", "numerical_checks": "In 24 cases at contacts, r²SCAN single points in VASP came within 0.08 eV of our DFT code's for one segregation energy each and any shift, and a finer k-mesh moved those by up to 0.04 eV. A longer search found no lower site for that energy but for a form of Se in Si that only a dense sheet can take. A slab thinner by a fifth moved four dopants' energies at one contact by up to 0.07 eV from the semiconductor's interior and 0.13 eV from the metal's.", "limits": "This is one ordered interface at 0 K, with one dopant atom in each cell. It has no steps, dislocations, vacancies, clusters or second phases, which can dominate a real sample, and nothing tests whether so much of the dopant would dissolve.", "interface": "Calculated figures here are r²SCAN's, unless another method is named. MoSi₂ (C11b, space group I4/mmm, with a = 3.20 and c = 7.82 Å before straining) is laid with its (001) face on Si(110), and its [0 1 0] direction along the semiconductor's [1 −1 1]. The semiconductor has r²SCAN's own lattice, and the contact is strained to fit it, by −1.8% along that direction and +4.1% across it. That leaves it under a mean tension of 3.4 GPa, which a relaxed film lacks. That stress lowers a dopant's energy inside the contact by about 0.11 eV for each 5 Å³ that it adds, and does the opposite for one that shrinks the crystal. This orientation was picked because it fits a small cell, and needn't be the one in which a real film grows. The Si ends in a plane of 4 Si (a whole one has 6). The next plane has 3 Si, and the one over it 6 Mo. The bonds from the semiconductor to the contact, up to 1.2 times the sum of the covalent radii, are 12 Si–Mo of 2.51 to 2.69 Å and 6 Si–Si of 2.34 to 2.65 Å. The slab has 29 Å of the semiconductor under 16 Å of the contact. The contact's far face is held on the strained crystal's sites, and is bare. Hydrogen closes every bond of the semiconductor's far face. The learned potential PET-MAD searched over where each crystal ends and how the two lie, with single atoms of Mo and Si added or removed, and r²SCAN relaxed 5 of its lowest structures. The lowest of those was taken. Short anneals with that potential then found no lower arrangement of the same atoms. The search may have missed a lower structure, and kept only abrupt ones, so any mixing or further reaction of the two crystals is left out. The structure wasn't compared with a measured one.", "definitions": "The segregation energy is that of the cell with Sb on the lowest site found at the interface, less that with it on the lowest found in one side's interior, both in place of Si. It is negative where the dopant prefers the interface, which reaches from about 3.3 Å under the boundary to 3.4 Å over it. The boundary is the height at which Si, below, meets MoSi₂. The energies in sites count from that lowest site at the interface. Every cell is neutral and has one dopant, so in an interior too the dopants form a sheet. Its carriers can pass to the other side, 1 to 2 nm away, so that reference isn't a bulk crystal's at a set Fermi level. The shift is the doped cell's barrier for electrons less the clean cell's, from the electrostatic potential at the deep atoms of each side, so that it includes any band bending in the first 1 to 2 nm. The barrier for holes changes by as much the other way. A barrier lies between the Fermi level and a band edge of bulk Si, and is negative where the Fermi level is in that band. Sb was also tried in place of Mo or as an interstitial, with DFT only where the potential put that near the lowest. Sites that replace different atoms are compared at the chemical potentials that the crystals Si and MoSi₂ set.", "warnings": ["In r²SCAN the fit leaves MoSi₂ under a mean tension of 3.4 GPa, which can move a misfitting dopant's energy there by tenths of an eV from a relaxed film's.", "Some of these results are doubtful; see the notes after them."], "dopant_density_in_1e14_per_cm2": 1.59, "segregation_energy_eV": {"from the interior of Si": {"r2SCAN": -0.97, "HSE06": -1.1}, "from the interior of MoSi₂": {"r2SCAN": -1.79, "HSE06": -1.75}}, "electron_barrier_shift_eV": {"r2SCAN": -0.17, "HSE06": -0.18}, "lowest_site_at_the_interface": {"relaxed_in": "r2SCAN", "place": "the first atomic layer of Si", "sort": "in place of Si", "height_over_the_boundary_A": -0.2, "neighbours": "1 Si at 2.61 Å and 4 Mo at 2.80 to 2.86 Å", "replaces_atom": 101}, "partition_energy_eV": {"inside MoSi₂ less inside Si": {"r2SCAN": 0.82, "HSE06": 0.65}}, "barriers_eV": {"r2SCAN": {"clean": {"for electrons": 0.54, "for holes": 0.24}, "doped": {"for electrons": 0.37, "for holes": 0.41}}, "HSE06": {"clean": {"for electrons": 0.7, "for holes": 0.45}, "doped": {"for electrons": 0.52, "for holes": 0.63}}}, "at_a_lower_density_in_r2SCAN": {"dopant_density_in_1e14_per_cm2": 0.8, "segregation_energy_eV": {"from the interior of Si": -0.9, "from the interior of MoSi₂": -1.79}, "electron_barrier_shift_eV": -0.08, "neighbours_at_the_interface": "1 Si at 2.60 Å and 4 Mo at 2.80 to 2.86 Å"}, "sites": [{"relaxed_in": "r2SCAN", "place": "the interior of Si", "sort": "in place of Si", "height_over_the_boundary_A": -15.7, "neighbours": "4 Si at 2.56 to 2.57 Å", "replaces_atom": 56, "counts_as_the_interface": false, "energy_eV": {"r2SCAN": 0.97, "HSE06": 1.1}, "raises_the_upper_ends_levels_against_the_lowers_by_eV": {"r2SCAN": 0.61}}, {"relaxed_in": "r2SCAN", "place": "the fifth atomic layer of Si", "sort": "in place of Si", "height_over_the_boundary_A": -8.0, "neighbours": "4 Si at 2.56 to 2.59 Å", "replaces_atom": 84, "counts_as_the_interface": false, "energy_eV": {"r2SCAN": 0.76}, "raises_the_upper_ends_levels_against_the_lowers_by_eV": {"r2SCAN": 0.54}}, {"relaxed_in": "r2SCAN", "place": "the second atomic layer of Si", "sort": "in place of Si", "height_over_the_boundary_A": -2.2, "neighbours": "4 Si at 2.58 to 2.60 Å", "replaces_atom": 89, "counts_as_the_interface": true, "energy_eV": {"r2SCAN": 0.14, "HSE06": 0.18}, "electron_barrier_shift_eV": {"r2SCAN": -0.35, "HSE06": -0.37}}, {"relaxed_in": "r2SCAN", "place": "the second atomic layer of Si", "sort": "in place of Si", "height_over_the_boundary_A": -2.2, "neighbours": "4 Si at 2.53 to 2.65 Å", "replaces_atom": 90, "counts_as_the_interface": true, "energy_eV": {"r2SCAN": 0.21}, "electron_barrier_shift_eV": {"r2SCAN": -0.32}}, {"relaxed_in": "r2SCAN", "place": "the first atomic layer of Si", "sort": "in place of Si", "height_over_the_boundary_A": -0.2, "neighbours": "1 Si at 2.61 Å and 4 Mo at 2.80 to 2.86 Å", "replaces_atom": 101, "counts_as_the_interface": true, "energy_eV": {"r2SCAN": 0.0, "HSE06": 0.0}, "electron_barrier_shift_eV": {"r2SCAN": -0.17, "HSE06": -0.18}}, {"relaxed_in": "r2SCAN", "place": "the first atomic layer of MoSi₂", "sort": "in place of Si", "height_over_the_boundary_A": -0.1, "neighbours": "2 Si at 2.53 to 2.84 Å and 4 Mo at 2.70 to 2.90 Å", "replaces_atom": 91, "counts_as_the_interface": true, "energy_eV": {"r2SCAN": 0.31}, "electron_barrier_shift_eV": {"r2SCAN": -0.16}}, {"relaxed_in": "r2SCAN", "place": "the interior of MoSi₂", "sort": "in place of Si", "height_over_the_boundary_A": 7.9, "neighbours": "5 Mo at 2.67 to 2.70 Å and 5 Si at 2.71 to 2.75 Å", "replaces_atom": 162, "counts_as_the_interface": false, "energy_eV": {"r2SCAN": 1.79, "HSE06": 1.75}}], "change_in_an_electrons_potential_energy": {"about": "In r²SCAN, with the dopant on that lowest site: the median over the other atoms in slices of 4 Å, against the deep atoms of Si.", "height_over_the_boundary_A": [-29, -26, -22, -19, -15, -10, -6, -2, 2, 6, 11, 14], "eV": [0.0, 0.0, 0.0, 0.0, 0.0, 0.0, -0.01, 0.06, 0.17, 0.17, 0.17, 0.17]}, "structures": {"about": "Cartesian positions in Å, both relaxed in r²SCAN. The doped one has the lowest site at the interface, and began from PET-MAD's relaxed structure. Atoms count from 1.", "cell": [[3.8496, 5.4442, 0.0], [-7.6993, 5.4442, 0.0], [0.0, 0.0, 59.1566]], "boundary_z": 36.88, "held_atoms": [1, 2, 3, 4, 13, 14, 15, 16, 25, 26, 27, 28, 37, 38, 39, 40, 41, 42, 139, 140, 146, 147, 153, 154, 160, 161, 167, 168, 174, 175], "clean": ["Si -1.929 8.173 7.717", "Si -3.854 4.068 7.717", "Si -3.854 5.441 9.626", "Si -1.930 6.800 9.626", "Si -1.930 8.162 11.548", "Si -3.855 4.079 11.548", "Si -3.855 5.440 13.472", "Si -1.930 6.802 13.472", "Si -1.931 8.162 15.397", "Si -3.856 4.079 15.397", "Si -3.856 5.440 17.321", "Si -1.931 6.801 17.321", "Si 1.920 2.729 7.718", "Si -3.854 9.513 7.718", "Si 3.845 5.441 9.627", "Si -5.779 6.801 9.627", "Si 1.920 2.718 11.550", "Si -3.855 9.524 11.550", "Si 3.844 5.440 13.474", "Si -5.780 6.802 13.475", "Si 1.919 2.718 15.400", "Si -3.855 9.524 15.400", "Si 3.843 5.440 17.326", "Si -5.781 6.802 17.327", "Si -1.929 2.729 7.718", "Si -0.005 4.069 7.718", "Si -0.005 5.441 9.627", "Si 1.920 6.801 9.627", "Si -1.930 2.718 11.550", "Si -0.005 4.079 11.550", "Si -0.006 5.440 13.475", "Si 1.919 6.802 13.474", "Si -1.931 2.718 15.400", "Si -0.006 4.079 15.400", "Si -0.007 5.439 17.327", "Si 1.918 6.801 17.326", "H -1.929 7.306 6.500", "H -3.854 4.936 6.500", "H -5.779 7.306 6.501", "H -3.854 10.380 6.501", "H -1.928 1.861 6.502", "H -0.005 4.937 6.502", "Si -1.932 8.162 19.245", "Si -3.857 4.079 19.245", "Si -3.857 5.440 21.168", "Si -1.932 6.801 21.168", "Si -1.932 8.162 23.090", "Si -3.858 4.078 23.090", "Si -3.858 5.441 25.010", "Si -1.933 6.800 25.010", "Si -1.932 8.163 26.928", "Si -3.859 4.078 26.928", "Si 1.918 2.718 19.253", "Si -3.856 9.524 19.252", "Si 3.843 5.441 21.178", "Si -5.781 6.803 21.180", "Si 1.918 2.720 23.109", "Si -3.856 9.526 23.105", "Si 3.845 5.444 25.032", "Si -5.779 6.807 25.038", "Si 1.922 2.727 26.969", "Si -3.851 9.534 26.961", "Si -1.932 2.717 19.252", "Si -0.007 4.079 19.253", "Si -0.008 5.438 21.181", "Si 1.917 6.800 21.178", "Si -1.934 2.715 23.105", "Si -0.009 4.077 23.109", "Si -0.011 5.434 25.038", "Si 1.914 6.797 25.032", "Si -1.941 2.706 26.961", "Si -0.015 4.069 26.969", "Si -3.862 5.448 28.839", "Si -1.931 6.793 28.839", "Si -1.930 8.166 30.740", "Si -3.863 4.074 30.740", "Si -3.856 5.453 32.639", "Si -1.938 6.787 32.639", "Si -1.979 8.250 34.465", "Si -3.817 3.989 34.465", "Si -0.974 8.842 37.241", "Si -2.158 7.004 36.428", "Si 0.004 0.014 28.887", "Si -5.772 6.827 28.908", "Si 1.944 2.757 30.845", "Si -3.827 9.559 30.819", "Si 0.040 0.091 32.716", "Si -5.726 6.874 32.796", "Si 2.008 2.859 34.716", "Si -3.801 9.745 34.688", "Si -5.414 7.836 37.021", "Si -0.020 5.413 28.908", "Si 1.903 6.782 28.887", "Si -1.967 2.681 30.819", "Si -0.039 4.039 30.845", "Si -0.069 5.366 32.796", "Si 1.865 6.705 32.716", "Si -1.995 2.494 34.688", "Si -0.105 3.936 34.716", "Si -0.383 4.403 37.021", "Si -2.190 1.627 36.955", "Mo -5.230 5.653 38.334", "Si -5.141 5.675 40.923", "Si -2.899 6.119 39.509", "Mo -3.545 10.658 42.209", "Si -5.149 5.666 43.488", "Mo -2.556 3.829 38.359", "Si -2.568 3.867 40.921", "Si -0.334 4.302 39.590", "Mo -0.974 8.842 42.215", "Si -2.575 3.848 43.487", "Mo -0.003 2.035 38.322", "Si -0.007 2.038 40.911", "Si -5.464 7.937 39.590", "Mo 1.596 7.025 42.209", "Si -0.013 2.033 43.492", "Mo -3.242 8.410 38.359", "Si -3.230 8.372 40.921", "Si -0.974 8.842 39.658", "Mo -5.474 7.936 42.212", "Si -3.223 8.391 43.487", "Mo -0.568 6.586 38.334", "Si -0.657 6.564 40.923", "Si -2.225 1.585 39.587", "Mo -2.899 6.119 42.192", "Si -0.650 6.572 43.488", "Mo 1.905 4.759 38.322", "Si 1.908 4.757 40.911", "Si -3.573 10.654 39.587", "Mo -0.325 4.303 42.212", "Si 1.914 4.761 43.492", "Si -3.639 5.235 36.429", "Si -3.608 10.611 36.955", "Si -3.542 10.656 44.826", "Mo 1.913 4.758 46.110", "Si 1.913 4.757 48.728", "Si -3.541 10.656 47.395", "Mo -0.332 4.304 50.020", "Si -0.333 4.304 52.657", "Si 1.913 4.757 51.324", "Si -0.974 8.841 44.827", "Mo -3.220 8.387 46.106", "Si -3.220 8.387 48.728", "Si -0.974 8.841 47.394", "Mo -5.466 7.933 50.020", "Si -5.466 7.933 52.657", "Si -3.220 8.387 51.324", "Si 1.593 7.026 44.826", "Mo -0.654 6.573 46.106", "Si -0.654 6.573 48.728", "Si 1.592 7.026 47.395", "Mo -2.899 6.119 50.019", "Si -2.899 6.118 52.657", "Si -0.653 6.572 51.324", "Si -5.467 7.934 44.827", "Mo -0.012 2.036 46.110", "Si -0.012 2.036 48.728", "Si -5.465 7.934 47.395", "Mo 1.592 7.025 50.021", "Si 1.592 7.026 52.657", "Si -0.012 2.035 51.324", "Si -2.899 6.119 44.822", "Mo -5.144 5.665 46.106", "Si -5.145 5.665 48.728", "Si -2.899 6.119 47.393", "Mo -3.541 10.656 50.021", "Si -3.541 10.655 52.657", "Si -5.145 5.665 51.324", "Si -0.331 4.304 44.827", "Mo -2.578 3.851 46.106", "Si -2.578 3.850 48.728", "Si -0.333 4.304 47.395", "Mo -0.974 8.841 50.018", "Si -0.974 8.841 52.657", "Si -2.578 3.850 51.324"], "doped": ["Si -1.929 8.173 7.637", "Si -3.854 4.068 7.637", "Si -3.854 5.441 9.545", "Si -1.930 6.800 9.545", "Si -1.927 8.168 11.466", "Si -3.852 4.085 11.469", "Si -3.851 5.452 13.390", "Si -1.925 6.814 13.392", "Si -1.924 8.180 15.315", "Si -3.848 4.097 15.317", "Si -3.847 5.464 17.239", "Si -1.921 6.825 17.241", "Si 1.920 2.729 7.638", "Si -3.854 9.513 7.637", "Si 3.845 5.441 9.546", "Si -5.779 6.801 9.547", "Si 1.922 2.724 11.468", "Si -3.852 9.529 11.471", "Si 3.849 5.452 13.393", "Si -5.775 6.814 13.395", "Si 1.926 2.736 15.319", "Si -3.848 9.542 15.320", "Si 3.853 5.464 17.244", "Si -5.771 6.826 17.247", "Si -1.929 2.729 7.638", "Si -0.005 4.069 7.638", "Si -0.005 5.441 9.547", "Si 1.920 6.801 9.547", "Si -1.927 2.724 11.468", "Si -0.002 4.085 11.471", "Si -0.001 5.452 13.393", "Si 1.924 6.814 13.394", "Si -1.924 2.736 15.316", "Si 0.001 4.097 15.320", "Si 0.003 5.464 17.244", "Si 1.928 6.825 17.244", "H -1.929 7.306 6.420", "H -3.854 4.936 6.420", "H -5.779 7.306 6.421", "H -3.854 10.380 6.421", "H -1.928 1.861 6.421", "H -0.005 4.937 6.422", "Si -1.919 8.192 19.163", "Si -3.844 4.109 19.164", "Si -3.843 5.477 21.085", "Si -1.917 6.837 21.088", "Si -1.915 8.204 23.008", "Si -3.841 4.121 23.009", "Si -3.840 5.489 24.927", "Si -1.914 6.847 24.930", "Si -1.911 8.215 26.846", "Si -3.839 4.132 26.846", "Si 1.930 2.748 19.172", "Si -3.844 9.554 19.173", "Si 3.858 5.476 21.097", "Si -5.767 6.839 21.101", "Si 1.935 2.762 23.028", "Si -3.838 9.568 23.027", "Si 3.864 5.490 24.953", "Si -5.761 6.855 24.960", "Si 1.943 2.779 26.891", "Si -3.829 9.585 26.887", "Si -1.920 2.748 19.166", "Si 0.005 4.109 19.172", "Si 0.007 5.475 21.097", "Si 1.932 6.836 21.092", "Si -1.917 2.758 23.014", "Si 0.008 4.120 23.027", "Si 0.009 5.483 24.955", "Si 1.934 6.845 24.938", "Si -1.918 2.764 26.858", "Si 0.009 4.125 26.888", "Si -3.840 5.505 28.758", "Si -1.909 6.853 28.761", "Si -1.903 8.224 30.663", "Si -3.844 4.139 30.660", "Si -3.844 5.541 32.545", "Si -1.914 6.857 32.570", "Si -1.950 8.290 34.412", "Si -3.848 4.113 34.379", "Si -1.013 8.863 37.242", "Si -2.201 7.062 36.393", "Si 0.029 0.067 28.816", "Si -5.751 6.885 28.834", "Si 1.963 2.820 30.773", "Si -3.801 9.615 30.756", "Si 0.075 0.130 32.673", "Si -5.713 6.948 32.729", "Si 2.044 2.887 34.689", "Si -3.771 9.773 34.657", "Si -5.409 7.847 37.009", "Si 0.004 5.479 28.825", "Si 1.931 6.841 28.774", "Si -1.935 2.757 30.684", "Si -0.007 4.114 30.769", "Si -0.035 5.447 32.727", "Si 1.910 6.754 32.543", "Si -1.954 2.741 34.341", "Si -0.027 4.040 34.683", "Si -0.380 4.354 37.036", "Sb -2.193 1.546 36.646", "Mo -5.218 5.653 38.329", "Si -5.140 5.664 40.923", "Si -2.901 6.100 39.506", "Mo -3.544 10.647 42.211", "Si -5.149 5.656 43.490", "Mo -2.568 3.811 38.345", "Si -2.570 3.853 40.919", "Si -0.331 4.284 39.590", "Mo -0.975 8.829 42.212", "Si -2.577 3.836 43.487", "Mo 0.002 2.007 38.325", "Si -0.009 2.022 40.912", "Si -5.475 7.934 39.594", "Mo 1.593 7.010 42.206", "Si -0.015 2.022 43.492", "Mo -3.247 8.392 38.365", "Si -3.232 8.357 40.925", "Si -0.977 8.826 39.657", "Mo -5.474 7.920 42.219", "Si -3.224 8.378 43.489", "Mo -0.591 6.578 38.316", "Si -0.661 6.549 40.918", "Si -2.237 1.564 39.590", "Mo -2.899 6.106 42.194", "Si -0.650 6.560 43.487", "Mo 1.911 4.729 38.331", "Si 1.907 4.741 40.914", "Si -3.567 10.633 39.593", "Mo -0.330 4.290 42.210", "Si 1.914 4.748 43.492", "Si -3.605 5.214 36.425", "Si -3.558 10.544 36.960", "Si -3.542 10.647 44.827", "Mo 1.912 4.750 46.111", "Si 1.912 4.753 48.729", "Si -3.542 10.649 47.396", "Mo -0.333 4.301 50.020", "Si -0.333 4.304 52.657", "Si 1.913 4.757 51.324", "Si -0.975 8.831 44.827", "Mo -3.220 8.379 46.107", "Si -3.220 8.382 48.728", "Si -0.975 8.834 47.395", "Mo -5.466 7.930 50.021", "Si -5.466 7.933 52.657", "Si -3.220 8.387 51.324", "Si 1.591 7.017 44.826", "Mo -0.655 6.564 46.106", "Si -0.654 6.568 48.728", "Si 1.592 7.019 47.395", "Mo -2.899 6.116 50.019", "Si -2.899 6.118 52.657", "Si -0.653 6.572 51.324", "Si -5.468 7.924 44.827", "Mo -0.013 2.028 46.111", "Si -0.012 2.031 48.729", "Si -5.466 7.927 47.396", "Mo 1.592 7.022 50.021", "Si 1.592 7.026 52.657", "Si -0.012 2.035 51.324", "Si -2.900 6.109 44.822", "Mo -5.146 5.657 46.107", "Si -5.145 5.661 48.729", "Si -2.900 6.112 47.394", "Mo -3.541 10.653 50.022", "Si -3.541 10.655 52.657", "Si -5.145 5.665 51.324", "Si -0.332 4.294 44.827", "Mo -2.579 3.843 46.106", "Si -2.579 3.846 48.729", "Si -0.333 4.298 47.395", "Mo -0.974 8.838 50.019", "Si -0.974 8.841 52.657", "Si -2.578 3.850 51.324"]}, "notes_on_the_results": {"warnings": ["In r²SCAN a site about halfway to the interior of Si differs from the like site there by −0.21 eV, so that reference depends on its depth or its neighbours."]}, "run_times": ["r²SCAN relaxation in our DFT code, 22 runs (175 to 350 atoms): 184 to 622 s each on 16 vCPUs (AMD EPYC).", "search of the dopant's sites with the learned potential PET-MAD (175 atoms): 449 s on 16 vCPUs (Intel Xeon).", "r²SCAN single point in our DFT code, 20 runs (175 atoms): 122 to 605 s each on 16 vCPUs (AMD EPYC).", "HSE06 single point in our DFT code, 10 runs (175 atoms): 222 to 471 s each on 32 vCPUs (AMD EPYC).", "r²SCAN single point in our DFT code, 4 runs (350 atoms): 245 to 413 s each on 32 vCPUs (AMD EPYC).", "r²SCAN band edges of a bulk crystal in our DFT code, 2 runs (2 atoms): 5 s each on 16 vCPUs (AMD EPYC).", "HSE06 band edges of a bulk crystal in our DFT code (2 atoms): 7 s on 16 vCPUs (AMD EPYC)."]}